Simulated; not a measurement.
{"formula": "Ac2NiNpO8", "space_group": "P-1", "property": "Mössbauer parameters", "of": {"nucleus": "237Np"}, "method": {"name": "r²SCAN", "program": "dft", "known_error": "In our tests its isomer shifts missed 6 measured ones by 6 mm/s on average, of a range of 92."}, "notes": ["The parameters are for atoms at rest. They are calculated with harder PAW data than usual. Velocities are for the γ ray of 59.54 keV. They are calculated without the U, on the structure and in the magnetic order that r²SCAN+U gave. The coupling is eQVzz, for the ground level's tabulated quadrupole moment Q of +3886 mb (Stone, IAEA, INDC(NDS)-0833, 2021).", "The isomer shift is against NpAl₂, from the density at the nucleus by a straight line that is fitted to the measured shifts of 6 sites. So few sites, of which only one is in a metal, make the known error itself unsure. The one of Np(VI) was missed by 16 mm/s when it was left out of the fit. We haven't compared this nucleus's calculated couplings with measured ones.", "Spin–orbit coupling is left out, which can move the gradients at and beside Np. In our tests it moved some heavy elements' by next to nothing, and Bi's in Bi₂Se₃ by over half.", "The gradients are those of the magnetic state, whose order, uneven filling of the orbitals or slight distortion can give a site a gradient or an asymmetry that the structure's symmetry forbids.", "The remaining notes are on the crystal's structure and ground state.", "In our tests on oxides, the gap in r²SCAN with a U missed measured ones by 0.5 eV on average, and was about as often too wide as too narrow.", "With spin–orbit coupling a gap in r²SCAN+U is usually too narrow, so it needn't be nearer the real one than the gap without.", "r²SCAN+U can choose the wrong magnetic order, or give one to a crystal that really has none."], "caution": "The crystal's structure or ground state is in some doubt; see the notes after the results.", "structure": {"cell": {"a": 4.501, "b": 5.394, "c": 7.737, "alpha": 77.98, "beta": 83.16, "gamma": 80.15}, "sites": [["Ni", "1a", 0, 0, 0], ["Ac", "2i", 0.4398, 0.422, 0.7718], ["Np", "1b", 0, 0, 0.5], ["O", "2i", 0.0107, 0.1561, 0.7553], ["O", "2i", 0.106, 0.2867, 0.335], ["O", "2i", 0.2987, 0.7531, 0.9564], ["O", "2i", 0.3965, 0.7838, 0.4943]], "relaxed_in": "r²SCAN+U (U = 2.4 eV on Ni and 1 eV on Np)", "starting_structure": "a calculated one from the Alexandria database"}, "values": {"sites": {"Np": {"isomer_shift_mm_per_s": -75, "quadrupole_coupling_mm_per_s": null}}}, "ground_state": {"method": "r²SCAN+U", "program": "dft", "energy_above_hull_meV_per_atom": 123, "magnetic_order": "ferromagnetic", "kind_of_order_is_decided_in_this_method": false}, "notes_on_the_results": {"notes": ["At Np the calculation gives a quadrupole coupling eQVzz of ±119.61 mm/s, from Vzz = ±61.1 and η = 1.00, with Vzz in 10²¹ V/m².", "No quadrupole coupling is given as a value, since the f shell may be partly filled, and this calculation can't be relied on for which of its orbitals are filled.", "No hyperfine field is given, since at Np it usually comes mostly from the 5f electrons' orbital moment, which needs spin–orbit coupling.", "The remaining notes are on the crystal's structure and ground state.", "The magnetic order is undecided, since the lowest states are too close to rank with confidence.", "The electrons with a U may settle in several states, and this is the lowest that a search found in this cell."]}, "run_times": {"this_property": ["r²SCAN single point (12 atoms, 60 k-points, spin-polarised): 84 s on 4 vCPUs (Intel Xeon).", "r²SCAN single point (12 atoms, 224 k-points, spin-polarised): 30 s on 16 vCPUs (AMD EPYC).", "r²SCAN single point with electric field gradients (12 atoms, 224 k-points, spin-polarised, 800 eV cutoff): 2.7 min on 16 vCPUs (Intel Xeon).", "Together these used 56 vCPU-minutes."]}}